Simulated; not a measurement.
{"formula": "Sr2Cu2Sn3", "space_group": "Cmcm", "property": "electric field gradients and quadrupole couplings", "method": {"name": "r²SCAN", "program": "dft", "known_error": "In our tests on 74 crystals, 83 quadrupole couplings of various elements lay typically 10% from the measured ones, and within 25% four times in five, though small ones can be far off."}, "notes": ["The gradients are for atoms at rest. Vzz is the tensor's principal value of largest size. A coupling is the size of eQVzz/h, for the isotope's tabulated quadrupole moment Q (Stone, IAEA, INDC(NDS)-0833, 2021). A site's number counts its element's sites in the structure's order.", "Spin–orbit coupling is left out, which can move the gradients at and beside Sn. In our tests it moved some heavy elements' by next to nothing, and Bi's in Bi₂Se₃ by over half."], "caution": "Some of these results are doubtful; see the notes after them.", "structure": {"cell": {"a": 4.769, "b": 20.233, "c": 7.354}, "sites": [["Sr", "4c", 0, 0.0528, 0.25], ["Sr", "4c", 0, 0.8354, 0.25], ["Cu", "8f", 0, 0.3112, 0.5774], ["Sn", "4c", 0, 0.2238, 0.25], ["Sn", "8f", 0, 0.4326, 0.06]], "relaxed_in": "r²SCAN", "starting_structure": "a calculated one from the Alexandria database"}, "values": {"sites": {"Sr1": {"Vzz_1e21_V_per_m2": -2.28, "asymmetry": 0.25, "isotope": "87Sr", "quadrupole_coupling_size_MHz": 16.8, "highest_NQR_line_MHz": 2.79}, "Sr2": {"Vzz_1e21_V_per_m2": 2.88, "asymmetry": 0.03, "isotope": "87Sr", "quadrupole_coupling_size_MHz": 21.2, "highest_NQR_line_MHz": 3.54}, "Cu": {"Vzz_1e21_V_per_m2": -1.59, "asymmetry": 0.54, "Vzz_axis": "at 21° to its shortest bond (to Cu)", "isotope": "63Cu", "quadrupole_coupling_size_MHz": 8.43, "highest_NQR_line_MHz": 4.42}, "Sn1": {"Vzz_1e21_V_per_m2": 9.33, "asymmetry": 0.05}, "Sn2": {"Vzz_1e21_V_per_m2": 7.31, "asymmetry": 0.78}}}, "ground_state": {"method": "r²SCAN", "program": "dft", "energy_above_hull_meV_per_atom": 85, "magnetic_order": "none"}, "notes_on_the_results": {"notes": ["By Löwdin's projections, Cu's d orbitals hold 9.77 electrons, and dxy + dx²−y² − (dxz + dyz)/2 − dz² is +0.02, with z along the axis of Vzz. These counts move charge from anions to cations, so they compare only between sites with like neighbours, and to about 0.03 electron. A positive imbalance makes Vzz more positive, but uneven p orbitals, which aren't counted, often outweigh it.", "At Sr1, Sr2, Sn1 and Sn2, a coarser mesh of k-points may change the gradient by up to a quarter, or by 0.04 × 10²¹ V/m² where it is small."]}, "run_times": {"this_property": ["r²SCAN single point with electric field gradients, 2 runs (14 atoms): 28 s (288 k-points) and 43 s (560 k-points) on 16 vCPUs (Intel Xeon).", "r²SCAN single point (14 atoms, 288 k-points): 28 s on 16 vCPUs (Intel Xeon).", "Together these used 26 vCPU-minutes."]}}